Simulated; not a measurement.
{"formula": "V6MoFe", "space_group": "Cmmm", "property": "Bader charges", "method": {"name": "r²SCAN, with Bader's analysis of the density", "program": "our DFT code", "known_error": "In our tests on over 100 crystals, our DFT code's and VASP's mean charges of an element differed by 0.01 e in the median, and by about 0.3 e at most, in perchlorates, where our DFT code's match a calculation with all the electrons."}, "notes": ["Sites are numbered by element in the order of the structure's list, and are given only where an element's atoms differ by 0.05 e or more.", "A Bader charge is not an oxidation state: in a salt it's usually smaller, and in an alloy it also counts how the atoms share the space.", "Our own script averages the atoms' charges, and gives any maximum of the density on a bond between two like atoms of a non-metal or metalloid to those atoms.", "Electrons between the atoms, as in an electride, count as an atom's unless the density has a maximum there.", "The remaining notes are on the crystal's structure and ground state.", "r²SCAN puts the magnetic metals Cr, Fe and Co too low in energy beside many of their compounds, so one that has been made can seem unstable, most of all where that element is among its competing phases.", "r²SCAN can give a metal moments that are too large, or that the real one lacks, and can choose the wrong order."], "caution": "The crystal's structure or ground state is in some doubt; see the notes after the results.", "structure": {"cell": {"a": 5.921, "b": 8.538, "c": 4.156}, "sites": [["V", "4e", 0.25, 0.25, 0], ["V", "4h", 0.2535, 0, 0.5], ["V", "4j", 0, 0.2525, 0.5], ["Mo", "2a", 0, 0, 0], ["Fe", "2b", 0.5, 0, 0]], "relaxed_in": "r²SCAN", "starting_structure": "a calculated one from the Alexandria database"}, "values": {"mean_charges_e": {"V": 0.34, "Mo": -0.95, "Fe": -1.09}, "charges_of_unlike_sites_e": {"V1": 0.4, "V2": 0.42, "V3": 0.2}, "mean_basin_volumes_Å3": {"V": 11.9, "Mo": 18.2, "Fe": 15.6}}, "ground_state": {"method": "r²SCAN", "program": "our DFT code", "energy_above_hull_meV_per_atom": 32, "magnetic_order": "ferrimagnetic", "kind_of_order_is_decided_in_this_method": false}, "notes_on_the_results": {"notes": ["The remaining notes are on the crystal's structure and ground state.", "The magnetic order is undecided, since the lowest states are too close to rank with confidence."]}, "run_times": {"this_property": ["Our DFT code, r²SCAN single point with Bader charges (8 atoms, 864 k-points, spin-polarised): 63 s on 16 vCPUs (Intel Xeon)."]}}